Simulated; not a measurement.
{"formula": "MgZn2S3", "space_group": "Cmc2_1", "property": "Pockels effect", "method": {"name": "r²SCAN perturbation theory for χ⁽²⁾, the Raman tensors, the Born charges and the vibrations at Γ, in a clamped cell at 0 K and at low optical frequency", "program": "The DFT code, with our own scripts for combining those by Veithen, Gonze and Ghosez's formula", "known_error": "In our tests on ten bulk crystals with gaps over 1.5 eV in r²SCAN, a main entry was typically 16% from the measured one and 0.6 to 1.3 times it, but three or four times off against films of AlN and GaN, and other entries were rougher."}, "notes": ["r is in Voigt's notation, with x, y and z along a, b and c. Symmetry gives the entries that aren't listed, and all change sign in the inverted crystal.", "Each largest value is over all polarisations of the light and directions of the field. The field's sense, which isn't given, is the one that makes r positive, and its parts' signs follow that.", "A field E changes the refractive index n by −n³rE/2.", "The remaining notes are on the crystal's structure and ground state.", "The gap in r²SCAN is typically 20 to 30% too narrow, by our tests."], "structure": {"cell": {"a": 11.644, "b": 6.723, "c": 6.317}, "sites": [["Mg", "4a", 0, 0.1704, 0], ["Zn", "8b", 0.1686, 0.3349, 0.4986], ["S", "4a", 0, 0.1779, 0.6125], ["S", "8b", 0.1726, 0.3394, 0.1278]], "relaxed_in": "r²SCAN", "starting_structure": "a calculated one from the Alexandria database"}, "values": {"largest_r_pm_per_V": 1.05, "largest_n3r_pm_per_V": 11.1, "largest_n3r_over_the_permittivity_along_the_field_pm_per_V": 1.39, "of_the_largest_r": {"light_polarised": "along c", "field": "along c", "electrons_part_pm_per_V": 1.04, "ions_part_pm_per_V": 0.0, "clamped_permittivity_along_the_field": 8.03, "vibrations_that_give_most": [{"frequency_cm-1": 338, "part_pm_per_V": -0.1, "kinetic_energy": "53% on S and 47% on Mg"}, {"frequency_cm-1": 126, "part_pm_per_V": 0.09, "kinetic_energy": "59% on Zn, 23% on S and 18% on Mg"}, {"frequency_cm-1": 140, "part_pm_per_V": 0.05, "kinetic_energy": "40% on Zn, 31% on S and 29% on Mg"}]}, "r_pm_per_V": {"r33": 1.05, "r42": -0.6, "r23": -0.55, "r51": -0.48, "r13": -0.48}, "electrons_parts_pm_per_V": {"r33": 1.04, "r42": -0.47, "r23": -0.48, "r51": -0.43, "r13": -0.44}, "ions_parts_pm_per_V": {"r33": 0.0, "r42": -0.13, "r23": -0.07, "r51": -0.05, "r13": -0.04}, "refractive_indices_for_light_polarised": {"along a": 2.175, "along b": 2.175, "along c": 2.2}}, "ground_state": {"method": "r²SCAN", "program": "dft", "energy_above_hull_meV_per_atom": 17, "magnetic_order": "none"}, "notes_on_the_results": {"notes": ["The electrons' response keeps r²SCAN's own gap, which is about 3.2 eV on its k-mesh, though a mesh can miss the band edges. The cell is clamped, as above its acoustic resonances, so the part that a piezoelectric strain adds is left out.", "The product n³r is largest for about the same light and field as r.", "The ratio of n³r to the clamped permittivity along the field is largest for about the same light and field as r."]}, "run_times": {"this_property": ["r²SCAN DFPT Raman tensors and χ⁽²⁾ with their ground state (12 atoms, 3×3×3 k-mesh, 6×6×6 k-mesh for the density and further k-points of its own for the field's response): 2.1 min on 16 vCPUs (AMD EPYC).", "r²SCAN DFPT Γ-point phonons, permittivity and Born charges with their ground state (12 atoms, 36 k-points, further k-points of its own for the field's response): 35 s on 16 vCPUs (AMD EPYC).", "Together these used 44 vCPU-minutes."]}}